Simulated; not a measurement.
{"formula": "LaRuGeN", "space_group": "P4/nmm", "property": "Bader charges", "method": {"name": "r²SCAN, with Bader's analysis of the density", "program": "our DFT code", "known_error": "In our tests on over 100 crystals, our DFT code's and VASP's mean charges of an element differed by 0.01 e in the median, and by about 0.3 e at most, in perchlorates, where our DFT code's match a calculation with all the electrons."}, "notes": ["A Bader charge is not an oxidation state: in a salt it's usually smaller, and in an alloy it also counts how the atoms share the space.", "Our own script averages the atoms' charges, and gives any maximum of the density on a bond between two like atoms of a non-metal or metalloid to those atoms.", "Electrons between the atoms, as in an electride, count as an atom's unless the density has a maximum there."], "structure": {"origin_choice": 2, "cell": {"a": 4.043, "c": 8.526}, "sites": [["La", "2c", 0.25, 0.25, 0.3462], ["Ru", "2a", 0.75, 0.25, 0], ["Ge", "2c", 0.25, 0.25, 0.8464], ["N", "2c", 0.25, 0.25, 0.6221]], "relaxed_in": "r²SCAN", "starting_structure": "a calculated one from the Alexandria database"}, "values": {"mean_charges_e": {"La": 1.82, "Ru": -0.48, "Ge": 0.36, "N": -1.71}, "mean_basin_volumes_Å3": {"La": 20.8, "Ru": 18.5, "Ge": 13.9, "N": 16.5}}, "ground_state": {"method": "r²SCAN", "program": "our DFT code", "energy_above_hull_meV_per_atom": 1, "magnetic_order": "none"}, "run_times": {"this_property": ["Our DFT code, r²SCAN single point with Bader charges (8 atoms, 576 k-points): 25 s on 4 vCPUs (AMD EPYC)."]}}